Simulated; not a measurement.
{"formula": "Ca4GeN4", "space_group": "P2_1/c", "property": "point defect", "of": {"defect": "Ni on Ge's site"}, "method": {"name": "r²SCAN supercell at one k-point, searched from several starting structures in PBEsol, relaxed in VASP, given its energies by single points in our DFT code, corrected for its size, and set against HSE06's band edges", "program": "VASP 6.6.1 for the supercells' structures, with our DFT code for their energies, our DFT code for the band edges and the permittivity, our DFT code for the search for higher spins, and pydefect 0.10.1 for the correction", "known_error": "Twenty-nine levels of Ti to Cu, nearly all in tetrahedral semiconductors, were 0.2 eV from measured ones on average, but both in gaps of over 3.5 eV were 0.8 too high; formation energies were 0.5 eV off for Schottky and Frenkel pairs, nearly all in halides, and a like calculation of neutral oxygen vacancies was 0.8 eV off. All those tests but the oxygen vacancies' had VASP's energies for the supercells, and not our DFT code's. For those energies the cells weren't relaxed again in our DFT code, which would usually change the energies only slightly."}, "notes": ["Charges from +4 to −4 were calculated, in a supercell of 72 atoms whose images lie 11.0 Å apart. There, at one mean-value k-point, away from Γ, VASP relaxed 46 defect structures with PBEsol, and then, with r²SCAN, the best at each charge that the defect held. A relaxation stops, often at its first step in the second functional, once it is predicted to gain under 4 meV more in the first or 8 meV in the second, and that gain is counted. One that runs out of steps may have up to 50 meV left. The size correction (after Kumagai and Oba) uses a static permittivity of 13.9 to 17.0 by axis.", "N₂ is taken as no richer than at 1000 K and 1 bar, and all else is at 0 K.", "The remaining notes are on the crystal's structure and ground state.", "The gap in r²SCAN is typically 20 to 30% too narrow, by our tests."], "caution": "Some of these results are doubtful; see the notes after them.", "values": {"host_band_gap_eV": 2.46, "stable_charges": null, "transition_levels": [{"charges": "+3/+2", "above_valence_band_eV": null, "below_conduction_band_eV": null}, {"charges": "+2/+1", "above_valence_band_eV": null, "below_conduction_band_eV": null}, {"charges": "+1/0", "above_valence_band_eV": null, "below_conduction_band_eV": null}, {"charges": "0/-1", "above_valence_band_eV": 1.62, "below_conduction_band_eV": 0.84}, {"charges": "-1/-2", "above_valence_band_eV": 2.44, "below_conduction_band_eV": 0.02}], "formation_energy_with_fermi_level_at_valence_band_top_eV": {"+3": null, "+2": 0.45, "+1": null, "0": 2.12, "-1": 3.74, "-2": 6.17, "-3": 9.44}, "formation_energy_with_fermi_level_in_mid_gap_eV": 2.12, "growth_for_these_energies": {"favours_the_defect": "most", "chemical_potentials_from_elements_at_0_K_eV": {"Ni": -0.4, "Ge": -1.2}, "in_equilibrium_with": ["N₂ gas at 1000 K and 1 bar", "solid Ca₇GeN₆ from the Materials Project", "solid Ca₂NiN₂"]}, "unpaired_electrons": {"+3": 1, "+2": null, "+1": 1, "0": 2, "-1": 3, "-2": 2}}, "structure": {"cell": {"a": 9.232, "b": 6.027, "c": 11.107, "beta": 116.35}, "sites": [["Ca", "4e", 0.0476, 0.0766, 0.3793], ["Ca", "4e", 0.155, 0.0837, 0.1547], ["Ca", "4e", 0.3533, 0.656, 0.2303], ["Ca", "4e", 0.4222, 0.2443, 0.4557], ["Ge", "4e", 0.2304, 0.6405, 0.4473], ["N", "4e", 0.0884, 0.7466, 0.5144], ["N", "4e", 0.1643, 0.0846, 0.8135], ["N", "4e", 0.3024, 0.612, 0.8839], ["N", "4e", 0.4036, 0.5188, 0.6096]], "relaxed_in": "r²SCAN", "starting_structure": "a measured one from the Crystallography Open Database"}, "ground_state": {"method": "r²SCAN", "program": "our DFT code", "energy_above_hull_meV_per_atom": 0, "magnetic_order": "none"}, "notes_on_the_results": {"notes": ["Aligned by the mean electrostatic potential, HSE06's valence-band top lies 0.52 eV below r²SCAN's, and its conduction-band bottom 0.10 eV above r²SCAN's, whose gap is 1.84 eV with the supercell's settings. Unless it is said below, a deep level stays put while those edges move, so its depth changes by that edge's shift.", "The formation energies and levels are from single points in our DFT code with r²SCAN, at the same k-point, on the structures that VASP relaxed: the perfect cell's and the defect's at charges of +4, +3, +2, +1, 0, −1, −2, −3 and −4. The elements' energies are our DFT code's too, as the chemical potentials are. The structures, the spins, the orbitals that decide which states count and the relaxation that follows a capture are VASP's. So are r²SCAN's own gap and band edges above.", "At a charge of −2, with two unpaired electrons and 75% of the atoms' spin on one Ni, it has 4 N at 1.99 to 2.11 Å, where Ge had 4 N at 1.88 to 1.95 Å. At a charge of −1, with three unpaired electrons and 62% of the atoms' spin on one Ni, it has 4 N at 1.92 to 2.07 Å, where Ge had 4 N at 1.88 to 1.95 Å. At a charge of 0, with two unpaired electrons and 60% of the atoms' spin on one Ni, it has 4 N at 1.87 to 1.96 Å, where Ge had 4 N at 1.88 to 1.95 Å. At a charge of +1, with one unpaired electron and 60% of the atoms' spin on one Ni, it has 4 N at 1.82 to 1.88 Å, where Ge had 4 N at 1.88 to 1.95 Å. At a charge of +2, with two unpaired electrons and 43% of the atoms' spin on one Ni, it has 4 N at 1.78 to 2.07 Å, where Ge had 4 N at 1.88 to 1.95 Å, and one N atom has moved 1.6 Å off its site, and two N have formed a bond of 1.28 Å.", "Where a closed shell's last filled and first empty orbitals lay close in energy and were at least partly localised, our DFT code relaxed it in r²SCAN both without spin and as a triplet. For the charge of +4, where they lay 0.14 eV apart, the triplet was then relaxed in VASP too, and there it lies 0.14 eV lower than the closed shell, and so takes its place. So the spin at +4 is unsure in r²SCAN. The same test on that triplet gave a quintet, which lies 0.19 eV higher than the triplet. So the spin at +4 is unsure in r²SCAN. For the charge of +2, where they lay 0.56 eV apart, the triplet was then relaxed in VASP too, and there it lies 0.03 eV lower than the closed shell, and so takes its place. So the spin at +2 is unsure in r²SCAN. No state with opposed spins and no net moment was sought.", "The following capture's numbers are only for information, and aren't settled, since the energy of one of its two charges isn't. At a charge of +1 the defect can capture an electron from the conduction-band bottom, which frees 1.41 eV. The atoms then move, by 1.2 amu^½ Å in mass-weighted distance, and give 0.54 eV to phonons, so the emission peaks at 0.87 eV. Of that relaxation, 0.22 eV is the correction for the cell's size, mostly for the ions' polarisation beyond it. The motion and its forces are only those within the cell. By the forces that set off that motion, the phonons' mean energy is 65 meV, and so the Huang–Rhys factor is 8.3. That makes the band 0.44 eV wide at half its height in the cold, and 0.48 eV at 300 K. The two states' parabolas cross 0.35 eV up, which is the classical barrier to capture without light. Any error in HSE06's gap passes into these energies. Stiff modes rule the phonons' mean energy, so the Huang–Rhys factor is a lower bound. This isn't the light of a transition within Ni's own d or f shells, which wasn't calculated. In our tests in GaN, this method's emission peaks were 0.15 to 0.9 eV too low.", "Where Ni has a partly filled d or f shell, its levels are less sure, since r²SCAN misplaces such a shell. That near the conduction-band bottom, and at so high a charge, (−1/−2) may not lie in the gap at all, given the error of the correction for the cell's size.", "This method gives each carrier all of its band edge's move from r²SCAN to HSE06, or none of it, though a carrier may really take a part. Carriers that several atoms near the defect share are given none, which may leave the calculated state too low at a charge of +4, +3, +2 and +1. Carriers in a wide orbital are given all of it, which raises the calculated state by 0.1 eV at a charge of −3, and may be too much. So the energy at a charge of +4, +3 or +1 turns on that, and isn't settled. That leaves the list of stable charges and the levels (+3/+2), (+2/+1) and (+1/0) unsettled.", "These numbers aren't settled, and are only for information. The charges that came out stable are +3, +2, +1, 0, −1 and −2. With the Fermi level at the valence-band top, the formation energy came out at 0.08 eV at a charge of +4, −0.12 eV at +3 and 1.07 eV at +1. Counted from the valence-band top, the runs put the level (+3/+2) at 0.57 eV, the level (+2/+1) at 0.62 eV and the level (+1/0) at 1.04 eV.", "With the Fermi level at the valence-band top, the formation energy is 13.14 eV at a charge of −4. By these runs that charge is never stable, and in a larger cell the defect may not keep it.", "At a charge of −3, where it isn't stable, the last carriers may be the band's own, which only so small a cell holds near the defect. The level (−1/−2) lies inside r²SCAN's own conduction band, and would leave the gap if it moved with that edge to HSE06's. Its structure at a charge of +3 isn't described here, and may differ by bonds that are broken or made. Only the nearest neighbours are listed, so longer bonds may be left out. HSE06 often makes so wide a gap too narrow, by a few tenths of an eV or, in the widest, by over 2 eV, so levels may lie further from one edge or both than is given, and one just inside the true gap may be missed. The edges' error also passes into the formation energies of charged states, and of those with a shallow or localised carrier."]}, "run_times": {"this_property": ["Our DFT code, r²SCAN single point (36 atoms, 16 k-points): 25 s on 4 vCPUs (Intel Xeon 6975P-C).", "Our DFT code, HSE06 single point (36 atoms, 16 k-points): 2.5 min on 32 vCPUs (Intel Xeon).", "Our DFT code, r²SCAN single point with band energies (36 atoms, 50 k-points, bands at 4 k-points): 47 s on 4 vCPUs (Intel Xeon 6975P-C).", "Our DFT code, r²SCAN DFPT Γ-point phonons, permittivity and Born charges with their ground state (36 atoms, 36 k-points, further k-points of its own for the field's response): 10 s on one H100 GPU.", "pydefect, finite-size charge corrections, 61 runs: 2 to 4 s each on 4 vCPUs, summing to 2.7 min.", "Our DFT code, r²SCAN relaxation of a supercell's atoms, to compare its spins, 6 runs (72 atoms, 1 k-point): from 82 s (2 steps) to 11 min (spin-polarised, 10 steps) on 4 vCPUs (Intel Xeon), summing to 32 min.", "Our DFT code, r²SCAN single point, 10 runs (72 atoms, 1 k-point): from 30 s to 3.3 min (spin-polarised, charged cell) on 4 vCPUs (Intel Xeon), summing to 21 min.", "Its runs, timed or not, include those on the perfect crystal, and any on an element, but not those behind its hull of competing phases."]}}